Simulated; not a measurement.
{"formula": "YSi2", "space_group": "P6/mmm", "property": "vacancy", "of": {"defect": "Si vacancy", "charge": 0}, "method": {"name": "r²SCAN supercell, relaxed in a fixed cell", "program": "dft", "known_error": "In 25 pure metals the vacancy's energy was 0.3 eV from the measured one on average and up to 1.1 eV off; no alloy or metallic compound was checked, and of magnetic compounds only two oxides, whose O vacancies were 0.3 and 0.9 eV too high."}, "notes": ["It is in a supercell of 48 atoms that repeats every 10.7 Å.", "Its cell was run without spin, so no moment was looked for.", "The remaining notes are on the crystal's structure and ground state.", "A real form can lie above another if it is made at high pressure or temperature. DFT can also misrank two forms, as r²SCAN puts rutile above anatase, and hcp Co above bcc."], "values": {"formation_energy_with_its_atom_put_in_its_element_eV": -0.72, "the_same_with_no_atom_moved_eV": -0.43, "element_as": "Si (space group Fd-3m)", "change_of_net_moment_muB": null}, "structure": {"cell": {"a": 4.066, "c": 4.002}, "sites": [["Y", "1a", 0, 0, 0], ["Si", "2d", "1/3", "2/3", 0.5]], "relaxed_in": "r²SCAN", "starting_structure": "a calculated one from the Materials Project"}, "ground_state": {"method": "r²SCAN", "program": "dft", "energy_above_hull_meV_per_atom": 96, "magnetic_order": "none"}, "notes_on_the_results": {"notes": ["Since its energy is below zero, the perfect crystal would give up some Si to the element.", "Relaxing moves the nearest atoms: 3 Si by 0.22 Å inwards on average.", "A learned potential (PET-OMat) gave DFT its first guess, and found no other low minimum by pushing the atoms around this vacancy.", "The remaining notes are on the crystal's structure and ground state.", "Another structure of this formula, one from the Materials Project in space group I4_1/amd, lies 17 meV per atom below the crystal."]}, "run_times": {"this_property": ["The learned potential PET-OMat, relaxations of a supercell with a vacancy (47 atoms, 1 defect position): 28 s on 16 vCPUs (Intel Xeon).", "r²SCAN relaxation in a fixed cell, 2 runs (16 k-points): 15 s (48 atoms, 4 steps) and 20 s (47 atoms, 6 steps) on 16 vCPUs (AMD EPYC).", "r²SCAN single point, 2 runs (3 atoms): 4 s (256 k-points) and 8 s (3,072 k-points) on 4 vCPUs (AMD EPYC).", "r²SCAN single point (47 atoms, 16 k-points): 20 s on 16 vCPUs (Intel Xeon).", "r²SCAN single point (47 atoms, 192 k-points): 4 s on one H100 GPU.", "Together these used 23 vCPU-minutes and 4 s of an H100.", "Its runs, timed or not, include those on the perfect crystal, but not any shared ones behind its element's energy."]}}